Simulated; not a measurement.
{"formula": "Rb4MgAs2", "space_group": "R-3m", "property": "orbital make-up of the electronic states", "method": {"name": "r²SCAN+rVV10, with Löwdin's projections of the states", "program": "our DFT code", "known_error": "In our tests on 61 crystals, our DFT code and VASP agreed within 0.05 eV on a centre and 1 point on a share nine times in ten, but another choice of orbitals often changes a share by 10 to 60% of itself, and typically moves a centre by 0.1 eV, or by 0.3 for an early metal's d and 0.7 for a metal's p."}, "notes": ["Our DFT code projects the states on free atoms' orbitals, made orthogonal by Löwdin's method, and our own script averages over energy, so counts and shares are approximate.", "A shell's centre is the mean energy of the middle 80% of its filled states, over all its element's atoms, and its marks are the means around their 10% and 90% points. Its count includes its share of the bonds, so a formally empty shell has one too.", "Energies are from the valence-band top, and states are counted down to −17 eV. A shell may have gaps between its marks, so its centre is a mean and needn't be a level. Weight in a distant band can pull a mark far out, and the centre too.", "The shares of the highest filled and the lowest empty state are means over any states that are degenerate with them. Those within 0.3 eV can differ, since a flatter band nearby can outweigh that state.", "These states are calculated without spin–orbit coupling, which would split Rb 4p."], "caution": "Some of these results are doubtful; see the notes after them.", "structure": {"cell": {"a": 6.062, "c": 28.176}, "sites": [["Rb", "6c", 0, 0, 0.2094], ["Rb", "6c", 0, 0, 0.394], ["Mg", "3a", 0, 0, 0], ["As", "6c", 0, 0, 0.0871]], "relaxed_in": "r²SCAN+rVV10", "starting_structure": "a calculated one from the Alexandria database"}, "values": {"filled_shells": {"Rb 4p": {"electrons_per_atom": 6.0, "centre_eV": -11.78, "lower_mark_eV": -12.0, "upper_mark_eV": -11.5}, "As 4s": {"electrons_per_atom": 1.8, "centre_eV": -8.8, "lower_mark_eV": -9.0, "upper_mark_eV": -8.2}, "As 4p": {"electrons_per_atom": 4.8, "centre_eV": -0.57, "lower_mark_eV": -1.7, "upper_mark_eV": -0.1}}, "shares_within_0.3_eV_of_the_valence_band_top_percent": {"As 4p": 92, "the rest": 8}, "shares_within_0.3_eV_of_the_conduction_band_bottom_percent": {"As 4p": 16, "As 4s": 14, "the rest": 70}, "shares_of_the_highest_filled_state_percent": {"As 4p": 95, "the rest": 5}, "shares_of_the_lowest_empty_state_percent": {"As 4s": 16, "As 4p": 7, "the rest": 76}}, "ground_state": {"method": "r²SCAN+rVV10", "program": "our DFT code", "energy_above_hull_meV_per_atom": 78, "magnetic_order": "none"}, "notes_on_the_results": {"notes": ["The highest energy at which Rb 4p holds most of the states is −11.47 eV, and the next band begins 2.40 eV above that.", "The rest of the states lies in shells that aren't named, such as most elements' outer s, or in no orbital, as between the atoms. At the conduction-band bottom it is so large that the named shells are a poor description. Most metals' empty p shells aren't projected on, so their neighbours' counts and shares take in part of that weight.", "The remaining notes are on the crystal's structure and ground state.", "At its size, the gap in r²SCAN+rVV10 is typically 20 to 40% too narrow, by our tests, and can be under half the real one."]}, "run_times": {"this_property": ["Our DFT code, r²SCAN+rVV10 single point with density of states (7 atoms, 6×6×6 k-mesh, 11×11×11 k-mesh for the density of states): 16 s on 16 vCPUs (Intel Xeon)."]}}